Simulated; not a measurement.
{"series": "CH3C(O)N*, on the clean faces of conductors", "what_changes": "the face", "about": "These values are gathered from the members' own records, and the series may have further members that aren't given here. A pair of members is compared in the methods that have both. The methods disagree on it if two put it in opposite orders, each by more than any stated margin, and it's otherwise too close to tell if one is within that margin. Signs are counted likewise. A percentage is null where the mean size is within the margin. Agreement between methods doesn't show that they're right.", "quantities": [{"quantity": "the energy of 2 CH4(g) + NH3(g) + H2O(g) → CH3C(O)N* + 5 H2(g), in eV", "methods_and_checks": ["Plane-wave PAW DFT. rev-vdW-DF2 made the structures and vibrations, from starts that learned potentials proposed, and r²SCAN+rVV10, optB88-vdW and RPBE are single points on those structures. optB88-vdW is close kin to rev-vdW-DF2, so their agreement shows little, and RPBE has no dispersion, so it binds large fragments too weakly. A star marks what is adsorbed. Each fragment is alone in its cell on a clean face, where a film that grows is crowded and rough. Energies are electronic, with no zero-point energy unless they say so. Against 9 binding energies of H, O and small molecules on Ru, Rh and Ir, derived from measurements, the mean absolute error was 0.33 eV (29% of the mean size) in rev-vdW-DF2, 0.49 (43%) in r²SCAN+rVV10, 0.33 (29%) in optB88-vdW and 0.29 (25%) in RPBE. In rev-vdW-DF2, all of them were too strong. RPBE's error is mostly that of NH₃ and two alkanes, which it binds too weakly or not at all. In rev-vdW-DF2, 7 differences between them of over 0.2 eV (0.61 on average) were 25% off, and 100% had the right sign. So rev-vdW-DF2 missed our pass mark (0.2 eV and 25%, with differences under 50% off and 85% right in sign). Trends between faces are barely tested. No measured case had a halogen, a precursor or a large ligand, or was on Mo or a compound."], "members": [{"member": "Co(0001)", "rev-vdW-DF2": 1.83, "r²SCAN+rVV10": 2.04, "optB88-vdW": 1.72, "RPBE": 3.12}, {"member": "Cu(111)", "rev-vdW-DF2": 2.72, "r²SCAN+rVV10": 2.79, "optB88-vdW": 2.59, "RPBE": 3.93}, {"member": "Ni(111)", "rev-vdW-DF2": 1.94, "r²SCAN+rVV10": 2.03, "optB88-vdW": 1.82, "RPBE": 3.2}], "agreement": {"margin": 0.05, "all methods but RPBE": {"on_each_member's_sign": {"agree": 3, "disagree": 0}, "on_each_pair's_order": {"agree": 2, "disagree": 0, "too_close_to_tell": 1}}, "all methods": {"on_each_member's_sign": {"agree": 3, "disagree": 0}, "on_each_pair's_order": {"agree": 2, "disagree": 0, "too_close_to_tell": 1}}, "r²SCAN+rVV10 against rev-vdW-DF2": {"on_each_member's_sign": {"agree": 3, "disagree": 0}, "on_each_pair's_order": {"agree": 2, "disagree": 0, "too_close_to_tell": 1}, "mean_difference": 0.123, "mean_absolute_difference_as_percent_of_the_mean_size": 5.7, "mean_absolute_difference_in_changes_between_members_as_percent_of_their_mean_size": 15.7}, "optB88-vdW against rev-vdW-DF2": {"on_each_member's_sign": {"agree": 3, "disagree": 0}, "on_each_pair's_order": {"agree": 3, "disagree": 0}, "mean_difference": -0.12, "mean_absolute_difference_as_percent_of_the_mean_size": 5.5, "mean_absolute_difference_in_changes_between_members_as_percent_of_their_mean_size": 2.2}, "RPBE against rev-vdW-DF2": {"on_each_member's_sign": {"agree": 3, "disagree": 0}, "on_each_pair's_order": {"agree": 3, "disagree": 0}, "mean_difference": 1.25, "mean_absolute_difference_as_percent_of_the_mean_size": 57.9, "mean_absolute_difference_in_changes_between_members_as_percent_of_their_mean_size": 9.0}}}]}